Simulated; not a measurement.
{"formula": "Na5TbMo4O16", "space_group": "I4_1/a", "property": "effective masses", "method": {"name": "r²SCAN without spin–orbit coupling or phonons, as the bare bands' conductivity masses, averaged over each edge's carriers at 300 K", "program": "Our DFT code and BoltzTraP2 26.3.1"}, "notes": ["A carrier's mass is the harmonic mean over directions.", "The distance to the next band is the least at one k-point, among the states within 0.1 eV of the edge.", "Real 4f levels, which are left out, can lie within the gap, and then take the place of a band edge.", "The remaining notes are on the crystal's structure and ground state.", "Tb is calculated as trivalent, with its 4f electrons held in the core, so their moment and levels are left out. Its PAW file is pslibrary's, regenerated with an added f projector that was set by agreement with VASP.", "Tb's filled 4f level can really lie above the anions' bands, and narrow the gap greatly.", "The gap in r²SCAN is usually too narrow, unless a real 4f level lies inside it."], "caution": "Some of these results are doubtful; see the notes after them.", "structure": {"origin_choice": 2, "cell": {"a": 11.396, "c": 11.337}, "sites": [["Na", "4a", 0, 0.25, 0.125], ["Na", "16f", 0.1209, 0.0458, 0.8436], ["Tb", "4b", 0, 0.25, 0.625], ["Mo", "16f", 0.0937, 0.0682, 0.3623], ["O", "16f", 0.0302, 0.3981, 0.275], ["O", "16f", 0.0611, 0.363, 0.7897], ["O", "16f", 0.0829, 0.4299, 0.5614], ["O", "16f", 0.1803, 0.4655, 0.9809]], "relaxed_in": "r²SCAN", "starting_structure": "a measured one from the Crystallography Open Database"}, "values": {"electron_mass_mₑ": 4.7, "electron_masses_by_direction_mₑ": {"in the ab plane": 4.0, "along c": 7.6}, "electron_density_of_states_mass_mₑ": 4.2, "effective_density_of_conduction_states_at_300_K_per_cm3": 2.2e+20, "conduction_bottom_at": "Γ", "distance_to_the_next_conduction_band_eV": 0.02, "hole_mass_mₑ": 12, "hole_masses_by_direction_mₑ": {"in the ab plane": 12, "along c": 12}, "hole_density_of_states_mass_mₑ": 13, "effective_density_of_valence_states_at_300_K_per_cm3": 1.1e+21, "valence_top_at": "Γ", "distance_to_the_next_valence_band_eV": 0.0}, "ground_state": {"method": "r²SCAN", "program": "our DFT code", "energy_above_hull_meV_per_atom": 0, "magnetic_order_without_4f_moments": "none"}, "notes_on_the_results": {"notes": ["Two bands meet at the valence top, to within 5 meV."], "on_the_method": {"known_error": "We have no test on bands as narrow as its electrons' and holes', whose masses depend strongly on the functional, and whose real carriers often hop as small polarons."}}, "run_times": {"this_property": ["Our DFT code, r²SCAN single point with band energies, 5 runs (52 atoms, 16 k-points): from 18 s (bands at 14 k-points) to 3.3 min (bands at 320 k-points) on 16 vCPUs (AMD EPYC), summing to 8.2 min.", "BoltzTraP2, band interpolation and Boltzmann transport (52 atoms, 28 bands, 131 irreducible k-points): 8 s on 4 vCPUs (AMD EPYC).", "Together these used 2.2 vCPU-hours."]}}